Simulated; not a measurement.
{"formula": "Y2NiSn3", "space_group": "Cm", "property": "plasma frequency and Fermi velocity", "method": {"name": "r²SCAN", "program": "The DFT code and BoltzTraP2 26.3.1", "known_error": "In our tests on 28 metals, its plasma frequencies missed the measured ones by 13% in the median and were mostly too high, most of all in the magnets Fe and FeSn, at 1.7 and 2.6 times the measured."}, "notes": ["BoltzTraP2 interpolated the bands from 1150 irreducible k-points. The sums over the Fermi surface are at 300 K, without spin–orbit coupling. The plasma frequency is Drude's, unscreened. All electrons are taken to have one mean free path λ, which isn't calculated. Correlations that make electrons heavier are left out."], "structure": {"cell": {"a": 11.048, "b": 4.505, "c": 7.254, "beta": 129.5}, "sites": [["Y", "2a", 0, 0, 0], ["Y", "2a", 0.1282, 0, 0.6053], ["Ni", "2a", 0.3819, 0, 0.5502], ["Sn", "2a", 0.3982, 0, 0.2077], ["Sn", "2a", 0.6642, 0, 0.9229], ["Sn", "2a", 0.753, 0, 0.43]], "relaxed_in": "r²SCAN", "starting_structure": "a calculated one from the Alexandria database"}, "values": {"plasma_frequency_eV": 2.76, "rms_fermi_velocity_1e5_m_per_s": 3.2, "resistivity_times_mean_free_path_1e-16_ohm_m2": 22.0, "lowest_plasma_frequency_eV": 2.52, "highest_plasma_frequency_eV": 3.0, "resistivity_times_mean_free_path_along_best_axis_1e-16_ohm_m2": 17.2, "resistivity_times_mean_free_path_along_worst_axis_1e-16_ohm_m2": 27.5}, "ground_state": {"method": "r²SCAN", "program": "dft", "energy_above_hull_meV_per_atom": 85, "magnetic_order": "none"}, "notes_on_the_results": {"notes": ["The plasma frequency is 3.00 eV along c, 2.75 along b and 2.52 normal to the bc plane, with a root mean square of 2.76. On their own k-mesh, these sums have 0.66 states per eV and atom at the Fermi level.", "The resistivity times λ is 17.2 × 10⁻¹⁶ Ω m² along c, 23.8 along b and 27.5 normal to the bc plane, with a harmonic mean of 22.0."]}, "run_times": {"this_property": ["r²SCAN single point with band energies, 5 runs (6 atoms, 360 k-points): from 8 s (bands at 164 k-points) to 26 s (bands at 1,150 k-points) on 16 vCPUs, summing to 91 s.", "BoltzTraP2, band interpolation and Boltzmann transport, 3 runs (6 atoms): from 2 s (5 bands, 164 irreducible k-points) to 6 s (6 bands, 1,150 irreducible k-points) on 4 vCPUs (AMD EPYC), summing to 11 s.", "Together these used 25 vCPU-minutes."]}}